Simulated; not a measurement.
{"formula": "La2O3", "space_group": "P-3m1", "property": "the elastic constants, and the bulk, shear and Young's moduli", "method": {"name": "small strains, starting from the crystal as relaxed in RPBE", "program": "our DFT code", "run_in": "RPBE", "as_run": ["Our DFT code strained the relaxed crystal, in RPBE."], "by_quantity": ["bulk modulus: RPBE, Hill's mean"], "in_general": "The cell is strained slightly along each independent direction, its atoms are relaxed, and the elastic constants are read from the stresses, in the ground state's own method and magnetic order. The moduli are Hill's means for a dense polycrystal at 0 K. They say how a perfect crystal gives at first, and nothing of when it yields or breaks. Our DFT code, VASP or ABINIT gives the forces and stresses, and our own scripts fit the constants to them. Outside our DFT code they also relax the atoms, and they correct VASP's stress for its cutoff."}, "notes": ["Our DFT code strained the relaxed crystal, in RPBE."], "caution": "Some of these results are doubtful; see the notes after them.", "values": {"bulk_modulus_in_GPa": 105, "shear_modulus_in_GPa": 30, "Young's_modulus_in_GPa": 82}, "structure": {"cell": {"a": 3.964, "c": 6.289}, "sites": [["La", "2d", "1/3", "2/3", 0.2488], ["O", "1a", 0, 0, 0], ["O", "2d", "1/3", "2/3", 0.645]], "relaxed_in": "RPBE", "starting_structure": "a calculated one from the Materials Project"}, "notes_on_the_results": {"notes": ["Elastic constants in GPa (atoms relaxed under strains of about 1%, x along a and y in the plane of a and b): C₁₁ = 182, C₁₂ = 108, C₁₃ = 70.6, C₃₃ = 122, C₄₄ = 49.4, C₁₄ = 34.5.", "A polycrystal, by Hill's mean: bulk modulus 105 GPa, shear modulus 29.9 GPa, Young's modulus 82.0 GPa, Poisson's ratio 0.37. The crystal is so anisotropic that the mean is only a rough guide, since Reuss's and Voigt's bounds put the shear modulus between 16.9 and 43.0 GPa."]}, "run_times": {"this_calculation": ["Our DFT code, RPBE relaxation in a fixed cell for the elastic constants, 5 runs (5 atoms, 288 k-points): from 5 s (1 step) to 19 s (3 steps) on 4 vCPUs, summing to 47 s."]}}